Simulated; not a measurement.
{"formula": "Th2Ga", "space_group": "I4/mcm", "property": "surface energy and work function", "of": {"face": "(1 0 1)", "termination": "Th, with Ga at 0.42 Å beneath it as cut"}, "method": {"name": "r²SCAN on a slab", "program": "dft", "known_error": "In our r²SCAN tests, work functions were 0.2 eV too low on average and up to 0.7 (37 faces of 16 crystals), and five elements' mean surface energies within 21% of measurement; compounds' are untested."}, "notes": ["The surface stress is rough: in our test on one face of a metal, it went from 0.8 to 1.9 N/m with the mesh and the thickness.", "The cut breaks 25.0 Th–Th (3.38 to 4.02 Å), 11.1 Th–Ga (3.20 Å) and 2.8 Ga–Ga (2.92 Å) bonds per nm², for the two new faces together.", "The slab is bare and stoichiometric. A learned potential (PET-OMat) chose its cut and starting positions, from which r²SCAN relaxed it. A reconstruction may have been missed, and no other thickness was tried.", "The values leave out spin–orbit coupling."], "values": {"surface_energy_J_per_m2": 1.27, "work_function_eV": 3.08, "tensile_surface_stress_averaged_over_directions_N_per_m": 1.5, "outer_atoms_move_out_from_slab_middle_A": {"Th": -0.17}}, "structure": {"cell": {"a": 7.546, "c": 5.848}, "sites": [["Th", "8h", 0.1585, 0.6585, 0], ["Ga", "4a", 0, 0, 0.25]], "relaxed_in": "r²SCAN", "starting_structure": "a measured one from the Crystallography Open Database", "slab": {"atoms": 18, "thickness_A": 13.9, "surface_cell": {"a": 6.08, "b": 6.08, "gamma": 76.6}}}, "ground_state": {"method": "r²SCAN", "program": "dft", "energy_above_hull_meV_per_atom": 0, "magnetic_order": "none"}, "run_times": {"this_property": ["The learned potential PET-OMat, first guess at the structure, which DFT may not use (6 atoms): 10 s on 4 vCPUs (AMD EPYC).", "The learned potential PET-OMat, screening and relaxations of candidate slabs, 3 runs (at most 112 atoms): from 39 s (1 face) to 1.9 min (13 faces) on 16 vCPUs (AMD EPYC), summing to 3.5 min.", "r²SCAN relaxation in a fixed cell, 3 runs (cell with vacuum): from 23 s (18 atoms, 36 k-points, 5 steps) to 1.7 min (30 atoms, 24 k-points, 6 steps) on 16 vCPUs, summing to 2.5 min.", "r²SCAN single point, 3 runs (cell with vacuum): from 54 s (18 atoms, 100 k-points) to 1.9 min (30 atoms, 54 k-points) on 16 vCPUs (Intel Xeon), summing to 3.8 min.", "r²SCAN single point, 3 runs (6 atoms): from 71 s (1,215 k-points) to 2.0 min (1,242 k-points) on 4 vCPUs (Intel Xeon), summing to 4.4 min.", "Together these used 2.9 vCPU-hours.", "These runs were for 3 cuts of its faces together."]}}